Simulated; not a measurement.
{"formula": "BaNiPtAl5", "space_group": "Imm2", "property": "relaxed structure and formation energy", "method": {"name": "r²SCAN", "program": "dft", "known_error": "On alloys and other crystals with few anions or none in our tests, it missed measured formation enthalpies by 0.05 eV per atom and volumes by 1.5% on average. Its competing phases and elements may have used any of our builds. Put on one zero, their energies agreed within 0.13 meV per atom in nine of ten, but about one magnetic run in fifty ended in another state."}, "notes": ["A learned potential took the relaxation's first steps, and DFT finished it. No distortion of lower symmetry was looked for, except any that an order of spins or orbitals brings, so the crystal may be unstable against one.", "The values with spin–orbit coupling rest on a further run, with no atom moved. All the others leave it out.", "The hull is built from a list of measured and predicted phases of these elements, in the same method. Most of those were relaxed by a learned potential and then loosely by DFT, which in a few left the potential's cell as it was.", "In our tests the cohesive energies of 22 transition metals missed by 0.4 eV per atom on average, and a compound carries its elements' errors in proportion.", "The states at the Fermi level are averaged over about 0.1 eV.", "A label such as Al1 counts that element's sites, in the structure's order.", "The formation energy is relative to bcc Ba, ferromagnetic fcc Ni, fcc Pt and fcc Al.", "Our list of phases has no other structure of this formula, so none was compared."], "structure": {"cell": {"a": 4.128, "b": 7.201, "c": 10.324}, "sites": [["Ba", "2a", 0, 0, 0], ["Ni", "2b", 0, 0.5, 0.2287], ["Pt", "2b", 0, 0.5, 0.7763], ["Al", "2b", 0, 0.5, 0.0098], ["Al", "4d", 0, 0.1822, 0.6684], ["Al", "4d", 0, 0.1957, 0.333]], "relaxed_in": "r²SCAN", "before_relaxation": {"source": "a calculated one from the Open Quantum Materials Database", "space_group": "Imm2", "cell": {"a": 4.151, "b": 7.24, "c": 10.288}, "sites": [["Ba", "2a", 0, 0, 0], ["Ni", "2b", 0, 0.5, 0.2314], ["Pt", "2b", 0, 0.5, 0.7749], ["Al", "2b", 0, 0.5, 0.0103], ["Al", "4d", 0, 0.1834, 0.6654], ["Al", "4d", 0, 0.1955, 0.3373]]}}, "values": {"formation_energy_eV_per_atom": -0.671, "energy_above_hull_meV_per_atom": 18, "cohesive_energy_eV_per_atom": 4.46, "band_gap_eV": 0.0, "states_at_fermi_level_per_eV_per_atom": 0.28, "unenhanced_sommerfeld_coefficient_mJ_per_K2_per_mol_of_atoms": 0.65, "density_g_per_cm3": 5.69, "volume_Å3_per_atom": 19.18, "magnetic_order": "none", "formation_energy_with_spin_orbit_eV_per_atom": -0.668, "band_gap_with_spin_orbit_eV": 0.0, "states_at_fermi_level_with_spin_orbit_per_eV_per_atom": 0.28, "dimensions_of_bonding": 3, "is_polar": true, "nearest_neighbours_Å": {"Ni–Al": 2.26, "Pt–Al": 2.41, "Ba–Al": 3.47}, "neighbours": {"Ba": "14 Al at 3.47 to 3.72 Å, 2 Ni at 3.48 Å, 2 Pt at 3.52 Å and 2 Ba at 4.13 Å", "Ni": "7 Al (1 at 2.26, 2 at 2.44 and 4 at 2.52 Å) and 2 Ba at 3.48 Å", "Pt": "7 Al (1 at 2.41, 2 at 2.55 and 4 at 2.57 Å) and 2 Ba at 3.52 Å", "Al1": "1 Ni at 2.26 Å, 1 Pt at 2.41 Å (Ni–Al–Pt 180°), 8 Al (4 at 2.94 and 4 at 3.09 Å) and 2 Ba at 3.60 Å", "Al2": "2 Ni at 2.52 Å, 1 Pt at 2.55 Å, 5 Al (1 at 2.62, 2 at 2.81 and 2 at 2.94 Å) and 3 Ba (2 at 3.54 and 1 at 3.67 Å) [1 more Al at 3.46 Å]", "Al3": "1 Ni at 2.44 Å, 2 Pt at 2.57 Å, 6 Al at 2.81 to 3.46 Å and 3 Ba (2 at 3.47 and 1 at 3.72 Å)"}, "lowest_mixture_of_other_formulas": [{"formula": "BaPt2Al5", "space_group": "Immm", "share_of_atoms": 0.5, "formation_energy_eV_per_atom": -0.866, "structure_is_from": "OQMD"}, {"formula": "Ni2Al3", "space_group": "P-3m1", "share_of_atoms": 0.312, "formation_energy_eV_per_atom": -0.64, "structure_is_from": "the Materials Project"}, {"formula": "Ba21Al40", "space_group": "P31m", "share_of_atoms": 0.173, "formation_energy_eV_per_atom": -0.298, "structure_is_from": "the Materials Project"}, {"formula": "BaAl4", "space_group": "I4/mmm", "share_of_atoms": 0.014, "formation_energy_eV_per_atom": -0.28, "structure_is_from": "the Materials Project"}], "energy_above_that_mixture_meV_per_atom": 18}, "notes_on_the_results": {"notes": ["No moments survive from a start with parallel spins."]}, "run_times": {"relaxation_and_ground_state": ["The learned potential PET-OMat, first guess at the structure, which DFT may not use (8 atoms): 22 s on 4 vCPUs (AMD EPYC).", "r²SCAN single point, 4 runs (8 atoms): from 10 s (288 k-points, light settings) to 20 s (576 k-points) on 4 vCPUs (AMD EPYC), summing to 63 s.", "r²SCAN relaxation, 2 runs (8 atoms, 5 steps): 11 s (288 k-points) and 14 s (576 k-points) on 16 vCPUs (AMD EPYC).", "r²SCAN single point with band energies (8 atoms, 288 k-points, bands at 244 k-points): 16 s on 16 vCPUs (AMD EPYC).", "r²SCAN single point with density of states (8 atoms, 135 k-points, 1,080-point k-mesh for the density of states): 26 s on 4 vCPUs (AMD EPYC).", "r²SCAN+SOC single point with density of states (8 atoms, 135 k-points, 1,080-point k-mesh for the density of states): 21 s on 16 vCPUs (AMD EPYC).", "Together these used 24 vCPU-minutes."]}}